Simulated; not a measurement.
{"formula": "Li3Zn2SbO6", "space_group": "C2/m", "property": "point defect", "of": {"defect": "Al on Zn's site"}, "method": {"name": "HSE06 supercell at one k-point, with the atoms held where r²SCAN left them after a search in PBEsol, and corrected for its size", "program": "VASP 6.6.1, with our DFT code for the band gap and the permittivities, and pydefect 0.10.1 for the correction"}, "notes": ["Charges from +1 to −1 were calculated, in a supercell of 96 atoms whose images lie 10.4 Å apart. There, at one mean-value k-point, away from Γ, VASP relaxed eleven defect structures with PBEsol, and then, with r²SCAN, the best at each charge that the defect held. A relaxation stops, often at its first step in the second functional, once it is predicted to gain under 4 meV more in the first or 8 meV in the second, and that gain is counted. One that runs out of steps may have up to 50 meV left. The size correction (after Kumagai and Oba) uses a static permittivity of 14 to 25 by axis.", "VASP then ran HSE06 on three of the defect's structures and on the perfect cell, with the atoms held. Those are the states that were stable in r²SCAN or might become so, and the hybrid hasn't tested any other charge. The valence-band top is the perfect cell's highest level, moved by r²SCAN's step from its k-point to the true top, and the gap of 4.5 eV is HSE06's by our DFT code. These values leave out spin–orbit coupling, which hardly changes the ground state's gap.", "Only the nearest neighbours are listed, so longer bonds may be left out.", "The remaining notes are on the crystal's structure and ground state.", "The gap in r²SCAN is typically 20 to 30% too narrow, by our tests."], "caution": "Some of these results are doubtful; see the notes after them.", "values": {"host_band_gap_eV": 4.55, "stable_charges": null, "transition_levels": [{"charges": "+1/-1", "above_valence_band_eV": null, "below_conduction_band_eV": null}]}, "structure": {"cell": {"a": 5.246, "b": 9.035, "c": 5.181, "beta": 110.21}, "sites": [["Li", "2a", 0, 0, 0], ["Li", "4g", 0, 0.329, 0], ["Zn", "4h", 0, 0.1664, 0.5], ["Sb", "2d", 0, 0.5, 0.5], ["O", "4i", 0.263, 0, 0.7284], ["O", "8j", 0.235, 0.3425, 0.7356]], "relaxed_in": "r²SCAN", "starting_structure": "a calculated one from the Materials Project"}, "ground_state": {"method": "r²SCAN", "program": "our DFT code", "energy_above_hull_meV_per_atom": 13, "magnetic_order": "none"}, "notes_on_the_results": {"notes": ["As the Fermi level rises through the gap, the defect's charge seems to go from +1 to −1. (+1/−1) isn't settled: at a charge of 0, the study in r²SCAN, with self-interaction taken out, traps its electron, and the hybrid binds it less than that study does, and by under 0.6 eV if at all, on a structure from that study. Whatever that state's energy, the charges +1 and −1 cross 4.42 eV above the valence-band top and 0.12 eV below the conduction-band bottom, so the donor level is at least that deep. The charge of −1 may not be stable at all, since the state at a charge of 0 may lie lower.", "Counting from the valence-band top, the study from r²SCAN's energies, in the same gap, has (+1/0) at 3.96 eV. That study's energy at a charge of 0 isn't plain r²SCAN's, whose self-interaction tends to spread a carrier. The trapped electron's energy is taken from its orbital, as calculated in the same structure without that carrier. Not all of that study's levels are settled.", "At a charge of +1, it has 6 O at 1.93 to 1.96 Å, where Zn had 6 O at 2.11 to 2.14 Å. At a charge of −1, it has 6 O at 1.88 to 1.98 Å, where Zn had 6 O at 2.11 to 2.14 Å.", "With self-interaction taken out, the study in r²SCAN traps an electron 0.59 eV from the conduction-band bottom, at a charge of 0. Methods can differ by half an eV or more on such a carrier, even on one structure.", "These further numbers aren't settled. A state at a charge of 0 isn't counted, since a carrier is bound less than in r²SCAN with its self-interaction taken out. If it is counted, then by HSE06's own states, at +1, 0 and −1, (+1/0) lies 0.19 eV inside the conduction band.", "No starting structure put a second electron into the first one's distortion, so a state with two may lie lower than any here, which would deepen its level or add one.", "HSE06 often makes so wide a gap too narrow, by a few tenths of an eV or, in the widest, by over 2 eV, so levels may lie further from one edge or both than is given, and one just inside the true gap may be missed."], "on_the_method": {"known_error": "Twenty donors' levels were 0.13 eV from measured ones on average, but the eight deeper than 0.1 eV were 0.3 off and the worst 1.2."}}, "run_times": {"this_property": ["Our DFT code, r²SCAN single point (12 atoms, 100 k-points): 9 s on 4 vCPUs (AMD EPYC).", "Our DFT code, HSE06 single point with band energies (12 atoms, 40 k-points, bands at 2 k-points): 23 s on 16 vCPUs (AMD EPYC).", "Our DFT code, r²SCAN single point with band energies (12 atoms, 180 k-points, bands at 4 k-points): 12 s on 4 vCPUs (AMD EPYC).", "Our DFT code, r²SCAN DFPT Γ-point phonons, permittivity and Born charges with their ground state (12 atoms, 100 k-points, further k-points of its own for the field's response): 21 s on 16 vCPUs (AMD EPYC).", "pydefect, finite-size charge corrections, 16 runs: 2 to 4 s each on 4 vCPUs, summing to 38 s.", "Its runs, timed or not, include those on the perfect crystal, and the semilocal search for the defect's structures."]}}